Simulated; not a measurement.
{"material": "amorphous SiO₂/largely crystalline HfO₂ with an oxide layer of 50% Tm and 50% Zr", "family": "dipole layers between amorphous silica and largely crystalline hafnia", "design": {"dopant": "Tm", "codopant": "Zr", "share": 50}, "added_cations_1e14_per_cm2": {"Tm": 3.63, "Zr": 3.63}, "method": "Learned potentials made this structure. NEP89 quenched the two films, and PET-MAD relaxed them, and then, with every mass set to 25 u, melted the middle of the stack at 5000 K, held it at 3200 K for 4.5 ps, cooled it to 1400 K in 9 ps and then to 100 K, and relaxed it. r²SCAN in our DFT code at 500 eV (PAW, Γ point, dipole correction) then relaxed it for up to 12 steps, towards 0.12 eV/Å. Atoms tagged 0 stayed where the potentials put them, and those tagged 2 moved as one body. The undoped stacks' and crystalline oxides' values were calculated beforehand in our DFT code, with the same PAW files. A threshold shift is the vacuum step of a blank, which is the same stack with a layer of HfO₂, less this stack's. The learned potential is poor for open 4f shells, so it melted Lu in place of Tm, and only the DFT relaxation tells the two apart. There Tm is trivalent, with its 4f electrons held in the core, so their levels are left out of the gap.", "check_against_measurements": "This method missed its check: for six elements, differences between mean shifts were 0.32 V off, where 0.25 was allowed and predicting no change gives 0.44. That supports a large change's direction, and not its size. The other quantities are unchecked. No measured shift was compared for Tm. No measured shift was compared for Zr.", "limits": "There is no silicon channel, gate metal or fixed charge, and the layer was put at the interface by hand. The potentials have no explicit long-range electrostatics. PET-MAD's energies favour large dipoles more than r²SCAN's do, so it probably exaggerates differences between layers. The slab's free faces can set its gap. The melt's height is fixed by an assumed volume for each oxide, which the added thickness mostly repeats.", "note": "This is one small glass. Its step scatters from glass to glass by 0.6 to 1.2 V, depending on the layer, so only the mean of many is a prediction. A state's shares are as our DFT code divides it among the atoms, and another division would give other shares.", "caution": "Some of these results are doubtful; see the notes after them.", "zero_of_the_shifts": "The blank only adds HfO₂ to HfO₂, which should shift nothing, yet its vacuum step lies 0.26 ± 0.05 V from that of the stack with no layer, for an unknown cause. So the zero of these shifts is unsure by about that much, and those from the blank were mostly more negative than the measured ones. This layer's mean shift is negative from the blank and positive from the stack with no layer, so the calculation doesn't show which way it moves a threshold.", "threshold_shift_of_all_cells_V": {"mean": -0.135, "standard_error": 0.071, "cells": 128, "mean_from_the_stack_with_no_layer": 0.13}, "r2SCAN": {"vacuum_step_hafnia_less_silica_eV": -0.27, "slab_gap_eV": 4.285, "highest_filled_state_shares": {"O": 0.95, "Si": 0.0, "Hf": 0.05, "Tm": 0.0, "Zr": 0.0}, "lowest_empty_state_shares": {"O": 0.66, "Si": 0.15, "Hf": 0.03, "Tm": 0.11, "Zr": 0.04}, "threshold_shift_V": -1.56, "largest_force_left_eV_per_angstrom": 0.057, "dopants": {"Tm": {"effective_coordination_number": 4.59, "oxygen_bond_angstrom": 2.162, "share_of_its_oxygens_on_Si": 0.53, "share_of_its_oxygens_on_Hf": 0.53}, "Zr": {"effective_coordination_number": 4.7, "oxygen_bond_angstrom": 2.037, "share_of_its_oxygens_on_Si": 0.42, "share_of_its_oxygens_on_Hf": 0.63}}, "Si_O_Si_bridges": 41, "oxygens_on_one_Si": 14, "O_O_bonds": 0}, "structure_from_the_learned_potentials": {"cell_angstrom": [10.5, 10.5, 29.0], "elements": "O O Si O O Si O O O O Si Si O Si O O Si Si Si O Si O O O Si Si O O O O Si Si O O O O Si O O O O O Si O Si Si O Si O O O O Si O O O O O O O O Si O Si Si Si O O Si O O O O O Hf O O O O O O Hf Hf Hf Hf O Hf Hf O O O O O O O Hf O Hf O O O O O O Hf O Hf Hf O O Hf O Hf O O O O O Hf Hf Hf O O Hf O O O Hf O O O Hf Hf O O Hf O O O O Hf Hf O O O O Tm O O O Zr O O O Tm O Zr O Tm O Zr Zr O O Tm O", "tags": "1001110011011110011100101001010001101000000101000011000101100111111101012112212121111221111122222121122112221122212211111111222211122122121122221111111111111111111111", "positions_angstrom": [[9.706, 7.676, 12.131], [4.109, 6.675, 7.375], [1.584, 4.051, 7.898], [1.636, 0.548, 17.937], [7.228, 9.935, 12.595], [2.427, 5.5, 10.494], [2.352, 7.379, 5.622], [8.678, 5.124, 7.515], [2.041, 0.919, 9.526], [8.879, 3.492, 9.649], [1.629, 8.667, 6.342], [6.8, 4.81, 12.798], [2.055, 6.821, 9.741], [2.054, 8.398, 9.497], [1.102, 9.5, 15.808], [1.655, 8.47, 7.969], [7.398, 9.168, 8.431], [0.581, 10.259, 14.462], [7.981, 10.431, 11.283], [3.195, 2.722, 11.653], [3.836, 0.393, 6.2], [2.869, 3.189, 7.43], [9.503, 0.062, 14.802], [0.127, 3.354, 7.734], [1.888, 5.744, 13.595], [7.943, 5.652, 6.151], [7.91, 9.407, 5.331], [0.975, 8.941, 10.535], [6.96, 10.434, 7.511], [3.99, 5.387, 10.466], [5.672, 6.67, 7.795], [6.789, 10.482, 5.89], [5.194, 10.15, 5.65], [3.45, 9.198, 9.638], [0.881, 9.43, 13.122], [5.534, 3.272, 6.556], [0.022, 9.031, 11.804], [0.074, 8.82, 5.854], [6.182, 8.06, 8.491], [6.534, 6.389, 6.464], [7.602, 4.289, 5.279], [2.514, 9.981, 5.948], [3.943, 3.288, 6.201], [4.631, 0.898, 10.317], [9.007, 8.393, 6.057], [5.372, 2.543, 14.09], [3.984, 0.674, 7.806], [2.973, 6.073, 6.369], [8.116, 2.613, 7.182], [3.692, 1.853, 5.446], [9.584, 10.296, 11.516], [1.723, 4.268, 9.57], [9.042, 3.619, 8.03], [3.614, 4.779, 5.547], [7.008, 1.477, 5.246], [5.555, 3.329, 10.522], [8.846, 6.849, 5.504], [1.853, 5.468, 11.978], [10.175, 2.652, 11.842], [8.65, 8.45, 7.655], [5.913, 5.393, 8.763], [3.509, 0.305, 9.309], [7.822, 1.521, 10.991], [8.713, 2.857, 11.174], [4.667, 2.173, 11.302], [5.5, 4.927, 10.268], [7.524, 5.707, 13.932], [7.921, 3.809, 12.211], [7.038, 2.917, 6.016], [7.658, 9.603, 9.932], [1.665, 5.462, 7.12], [5.344, 1.686, 12.709], [0.502, 6.038, 23.748], [8.664, 5.234, 17.383], [1.979, 4.2, 19.713], [8.142, 7.779, 21.739], [5.422, 0.784, 21.934], [9.265, 0.394, 17.999], [8.187, 2.528, 23.693], [1.538, 9.66, 19.948], [0.497, 2.538, 23.753], [2.669, 0.905, 16.274], [2.619, 7.943, 19.738], [10.353, 6.132, 18.171], [4.945, 6.011, 18.296], [0.495, 9.541, 23.754], [6.894, 4.279, 23.321], [7.992, 7.938, 19.637], [4.004, 6.116, 16.284], [3.686, 7.861, 18.03], [6.719, 2.143, 14.897], [4.083, 6.293, 20.089], [8.142, 4.277, 21.735], [8.187, 9.524, 23.699], [5.421, 4.284, 21.931], [1.644, 7.789, 23.325], [0.172, 0.786, 21.937], [3.09, 0.863, 19.529], [2.892, 7.795, 21.738], [4.177, 2.501, 20.119], [3.889, 1.636, 17.738], [8.142, 0.776, 21.741], [5.421, 7.787, 21.933], [9.386, 2.229, 20.079], [5.536, 2.784, 18.571], [0.17, 7.789, 21.938], [4.306, 2.534, 22.22], [6.893, 7.779, 23.324], [0.305, 5.419, 13.973], [6.34, 4.766, 19.115], [1.642, 0.789, 23.328], [8.191, 6.023, 23.694], [9.558, 2.533, 22.222], [6.819, 9.523, 19.734], [5.745, 2.532, 23.748], [2.938, 9.54, 23.698], [3.375, 4.394, 18.273], [1.849, 2.946, 16.335], [8.271, 4.052, 19.483], [9.257, 9.346, 16.632], [0.196, 0.63, 19.43], [1.543, 2.203, 19.91], [9.324, 9.678, 20.183], [7.736, 0.826, 19.56], [2.893, 4.287, 21.735], [2.943, 6.039, 23.689], [2.94, 2.542, 23.696], [9.56, 6.033, 22.222], [9.344, 7.83, 15.256], [5.546, 3.977, 16.77], [0.17, 4.246, 18.835], [9.556, 9.536, 22.225], [6.891, 0.779, 23.325], [9.252, 3.263, 15.222], [5.749, 6.032, 23.745], [4.31, 6.036, 22.216], [9.012, 6.051, 19.996], [0.172, 4.284, 21.937], [4.12, 9.62, 19.949], [9.342, 7.982, 18.128], [1.647, 4.286, 23.323], [4.305, 9.536, 22.223], [5.744, 9.532, 23.751], [2.892, 0.793, 21.741], [6.178, 0.891, 18.245], [3.799, 9.68, 16.164], [0.678, 3.176, 14.593], [6.861, 2.55, 20.143], [6.317, 5.646, 11.484], [7.799, 2.803, 17.87], [7.745, 3.856, 16.232], [7.326, 9.573, 16.285], [1.214, 6.852, 16.911], [5.558, 4.102, 13.588], [5.47, 9.386, 17.951], [4.08, 2.308, 15.029], [3.53, 4.086, 16.151], [1.435, 1.137, 14.448], [7.412, 0.204, 14.497], [2.412, 7.148, 14.128], [9.268, 6.69, 13.79], [2.743, 7.793, 16.074], [1.395, 6.316, 19.637], [6.424, 7.408, 18.366], [1.427, 2.396, 10.743], [2.569, 4.477, 14.315]]}, "structure_after_r2SCAN": {"cell_angstrom": [10.5, 10.5, 29.0], "elements": "O O Si O O Si O O O O Si Si O Si O O Si Si Si O Si O O O Si Si O O O O Si Si O O O O Si O O O O O Si O Si Si O Si O O O O Si O O O O O O O O Si O Si Si Si O O Si O O O O O Hf O O O O O O Hf Hf Hf Hf O Hf Hf O O O O O O O Hf O Hf O O O O O O Hf O Hf Hf O O Hf O Hf O O O O O Hf Hf Hf O O Hf O O O Hf O O O Hf Hf O O Hf O O O O Hf Hf O O O O Tm O O O Zr O O O Tm O Zr O Tm O Zr Zr O O Tm O", "tags": "1001110011011110011100101001010001101000000101000011000101100111111101012112212121111221111122222121122112221122212211111111222211122122121122221111111111111111111111", "positions_angstrom": [[9.791, 7.83, 12.003], [4.109, 6.675, 7.375], [1.584, 4.051, 7.898], [1.657, 0.89, 17.742], [7.674, 9.847, 12.522], [2.51, 5.467, 10.436], [2.352, 7.379, 5.622], [8.678, 5.124, 7.515], [2.184, 0.778, 9.641], [8.898, 3.512, 9.646], [1.629, 8.667, 6.342], [6.87, 4.945, 12.715], [2.444, 6.714, 9.484], [2.29, 8.3, 9.418], [0.986, 9.781, 15.66], [1.655, 8.47, 7.969], [7.398, 9.168, 8.431], [0.547, 10.58, 14.314], [8.245, 10.446, 11.17], [3.377, 2.634, 11.632], [3.836, 0.393, 6.2], [2.869, 3.189, 7.43], [9.481, 0.436, 14.618], [0.127, 3.354, 7.734], [1.889, 6.057, 13.437], [7.943, 5.652, 6.151], [7.91, 9.407, 5.331], [1.372, 8.695, 10.651], [6.96, 10.434, 7.511], [4.037, 5.15, 10.622], [5.672, 6.67, 7.795], [6.789, 10.482, 5.89], [5.194, 10.15, 5.65], [3.676, 9.118, 9.495], [0.86, 9.762, 12.969], [5.534, 3.272, 6.556], [0.206, 9.102, 11.648], [0.074, 8.82, 5.854], [6.182, 8.06, 8.491], [6.534, 6.389, 6.464], [7.602, 4.289, 5.279], [2.514, 9.981, 5.948], [3.943, 3.288, 6.201], [4.816, 0.83, 10.302], [9.007, 8.393, 6.057], [5.45, 2.724, 14.016], [3.984, 0.674, 7.806], [2.973, 6.073, 6.369], [8.116, 2.613, 7.182], [3.692, 1.853, 5.446], [9.867, 10.313, 10.974], [1.763, 4.214, 9.575], [9.042, 3.619, 8.03], [3.614, 4.779, 5.547], [7.008, 1.477, 5.246], [5.737, 3.278, 10.488], [8.846, 6.849, 5.504], [1.789, 5.705, 11.828], [10.288, 2.828, 11.878], [8.65, 8.45, 7.655], [5.913, 5.393, 8.763], [3.659, 0.241, 9.324], [8.013, 1.554, 11.111], [8.82, 2.954, 11.204], [4.857, 2.121, 11.276], [5.563, 4.88, 10.262], [7.511, 5.873, 13.864], [8.004, 3.927, 12.191], [7.038, 2.917, 6.016], [7.638, 9.675, 9.899], [1.665, 5.462, 7.12], [5.547, 1.689, 12.723], [0.565, 6.393, 23.551], [8.72, 5.541, 17.251], [2.075, 4.524, 19.521], [8.205, 8.134, 21.542], [5.484, 1.139, 21.737], [9.303, 0.736, 17.806], [8.249, 2.882, 23.497], [1.612, 10.017, 19.75], [0.559, 2.893, 23.556], [2.706, 1.251, 16.101], [2.686, 8.295, 19.545], [10.429, 6.446, 18.007], [4.996, 6.368, 18.094], [0.558, 9.896, 23.558], [6.957, 4.634, 23.124], [8.073, 8.286, 19.448], [4.058, 6.447, 16.068], [3.748, 8.207, 17.819], [6.789, 2.4, 14.848], [4.151, 6.646, 19.886], [8.205, 4.632, 21.539], [8.249, 9.879, 23.503], [5.484, 4.639, 21.734], [1.707, 8.144, 23.128], [0.234, 1.141, 21.74], [3.134, 1.192, 19.348], [2.955, 8.15, 21.542], [4.197, 2.86, 19.924], [3.922, 1.955, 17.549], [8.205, 1.131, 21.544], [5.484, 8.142, 21.736], [9.43, 2.592, 19.877], [5.559, 3.13, 18.388], [0.232, 8.143, 21.742], [4.369, 2.889, 22.023], [6.955, 8.134, 23.127], [0.326, 5.751, 13.882], [6.382, 5.104, 18.884], [1.705, 1.144, 23.132], [8.254, 6.378, 23.497], [9.62, 2.888, 22.026], [6.902, 9.864, 19.514], [5.808, 2.887, 23.551], [3.0, 9.895, 23.502], [3.474, 4.717, 18.064], [1.905, 3.283, 16.127], [8.296, 4.403, 19.304], [9.301, 9.688, 16.474], [0.242, 0.988, 19.237], [1.601, 2.544, 19.725], [9.394, 10.021, 19.986], [7.773, 1.197, 19.374], [2.956, 4.642, 21.538], [3.005, 6.394, 23.492], [3.003, 2.897, 23.5], [9.622, 6.388, 22.025], [9.266, 8.157, 15.074], [5.597, 4.285, 16.533], [0.295, 4.573, 18.625], [9.618, 9.891, 22.029], [6.954, 1.134, 23.129], [9.274, 3.646, 15.031], [5.812, 6.387, 23.548], [4.372, 6.39, 22.02], [9.089, 6.395, 19.812], [0.234, 4.638, 21.74], [4.184, 9.956, 19.753], [9.419, 8.315, 17.931], [1.71, 4.641, 23.126], [4.368, 9.891, 22.027], [5.807, 9.887, 23.555], [2.955, 1.148, 21.545], [6.197, 1.24, 18.093], [3.769, 10.001, 15.916], [0.688, 3.493, 14.401], [6.881, 2.91, 19.972], [6.417, 5.721, 11.361], [7.838, 3.111, 17.719], [7.781, 4.176, 16.096], [7.339, 9.895, 16.137], [1.271, 7.149, 16.705], [5.573, 4.226, 13.384], [5.552, 9.719, 17.763], [4.107, 2.554, 14.867], [3.585, 4.415, 15.946], [1.451, 1.426, 14.27], [7.378, 0.416, 14.288], [2.43, 7.474, 13.909], [9.228, 6.948, 13.681], [2.786, 8.105, 15.868], [1.472, 6.663, 19.446], [6.491, 7.743, 18.19], [1.553, 2.268, 10.846], [2.617, 4.794, 14.114]]}, "notes_on_the_results": {"known_limit": "Where our DFT code holds a lanthanide's 4f shell in the core, it uses pslibrary's PAW files with an added f projector. That projector was set by agreement with VASP, so a repeat in VASP isn't wholly independent. "}, "run_times": ["melt and quench of 2 cells with the learned potential PET-MAD, 64 runs (166 atoms): 2,627 to 6,850 s each on 4 vCPUs (AMD EPYC, Intel Xeon).", "r²SCAN relaxation in our DFT code, 128 runs (166 atoms): 137 to 1,995 s each on 16 vCPUs (AMD EPYC, Intel Xeon).", "HSE06 single point in our DFT code, 4 runs (166 atoms): 693 to 1,357 s each on 16 vCPUs (AMD EPYC, Intel Xeon)."]}